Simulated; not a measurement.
{"material": "amorphous Si₀.₇Zr₀.₃O₂ on GaN", "family": "amorphous insulators on GaN and silicon carbide", "design": {"channel": "GaN", "host": "Si", "guest": "Zr", "share": 0.3, "nitrogen": 0}, "what": "one periodic stack of amorphous Si₀.₇Zr₀.₃O₂ and GaN(0001), with two interfaces", "formula": "Ga120Zr12H18N120O89Si28", "method": "Quenched from the melt with the learned potential PET-MAD, and partly relaxed in r²SCAN with the channel's inner planes held. The barriers use this stack's line-up, HSE06 edges for the channel, and dielectric-dependent PBE0 edges for the vibrating glass. The channel is two mirrored halves, whose backs are capped with hydrogen and face each other across a gap.", "check_against_measurements": {"summary": "Barriers for holes were compared with 18 photoemission values from three groups, mostly of simple oxides on GaN. A change of insulator within one group's values was 0.63 eV off, against 1.03 eV for predicting no change, but among the metal oxides alone it was hardly better than predicting no change. Barriers for electrons failed the same check (1.6 eV off, no better than no change), and oxynitrides, the interface's own dipole and the other properties are unchecked.", "properties": {"barrier for holes": {"bar": "missed, with an error in a change of 0.63 eV, where 0.5 was allowed and predicting no change gives 1.03", "least_change_taken_as_resolved": "0.65 eV"}}, "failed": {"barrier for electrons": "an error in a change of 1.63 eV, against a bar of 0.50 and 1.60 for predicting no change"}}, "known_limit": "Against 12 measured cases on GaN and SiC, ten of this method's conduction edges were within about 0.8 eV, as often high as low. MgO's was about 3 eV too low, and that of an oxide of Al and Ti 1.5 eV too high. So a change in the barrier for electrons between insulators was no better than predicting none.", "caveats": ["By our own rule, a cell is partly crystallised if its cations' strongest Bragg peak is over half a perfect crystal's. Glassy ones have 0.15 to 0.4 of it, and some lie between.", "The hybrid's gaps of these glasses can miss those of real films by about 2 eV either way. Silica's is 9.9 eV against a measured 8.9 (Afanas'ev and Stesmans, 2000), and MgO's barriers on GaN are 2.3 eV for holes and 0.1 for electrons, against a measured 1.2 and 2.8 (Supardan and colleagues, 2019)."], "against_photoemission": "This very pair wasn't compared. In the check's SiO₂ on GaN, the barrier for holes is within 0.1 eV of the median of 2 series of measurements (whose values span 1.2 eV). This design may miss by another amount.", "quench_ps": 13.8, "partly_crystallised": false, "strongest_bragg_peak_of_the_cations": 0.207, "barriers_ev": {"electrons": 4.247, "holes": 0.791}, "r2scan_gap_at_one_k_point_ev": 1.736, "largest_force_left_ev_angstrom": 0.164, "structure_from_learned_potential": {"lattice_angstrom": [[9.567, 5.524, 0.0], [-9.567, 5.524, 0.0], [0.0, 0.0, 48.026]], "sites_fractional": [["Ga", 0.0005, 0.4974, 0.587], ["Ga", 0.1651, 0.831, 0.5854], ["Ga", 0.0006, 0.0022, 0.5831], ["Ga", 0.1666, 0.3354, 0.5847], ["Ga", 0.336, 0.6655, 0.5779], ["Ga", 0.3359, 0.1666, 0.5833], ["Ga", 0.5034, 0.4944, 0.5856], ["Ga", 0.6689, 0.8336, 0.5848], ["Ga", 0.4958, 0.998, 0.5868], ["Ga", 0.665, 0.3303, 0.5844], ["Ga", 0.834, 0.6669, 0.5777], ["Ga", 0.8325, 0.1668, 0.5833], ["N", 0.1657, 0.6622, 0.5716], ["N", 0.3293, 0.9941, 0.5713], ["N", 0.1688, 0.1701, 0.5711], ["N", 0.339, 0.4997, 0.5711], ["N", 0.5021, 0.8341, 0.571], ["N", 0.5032, 0.3326, 0.5691], ["N", 0.6659, 0.6649, 0.5708], ["N", 0.8323, 0.9999, 0.5706], ["N", 0.6617, 0.1623, 0.5713], ["N", 0.8354, 0.4987, 0.5717], ["N", 0.0012, 0.8334, 0.5701], ["N", 0.9999, 0.3356, 0.5707], ["Ga", 0.1647, 0.6658, 0.5301], ["Ga", 0.3334, 0.9993, 0.5307], ["Ga", 0.1676, 0.1677, 0.5304], ["Ga", 0.3342, 0.4981, 0.5298], ["Ga", 0.5019, 0.8356, 0.5299], ["Ga", 0.5007, 0.3333, 0.5297], ["Ga", 0.6647, 0.6661, 0.5297], ["Ga", 0.8332, 0.0002, 0.5301], ["Ga", 0.6653, 0.1657, 0.5306], ["Ga", 0.8334, 0.4978, 0.5299], ["Ga", 0.0018, 0.8349, 0.5293], ["Ga", 0.0001, 0.334, 0.5304], ["N", 0.0, 0.5, 0.5168], ["N", 0.1667, 0.8333, 0.5168], ["N", 0.0, 0.0, 0.5168], ["N", 0.1667, 0.3333, 0.5168], ["N", 0.3333, 0.6667, 0.5168], ["N", 0.3333, 0.1667, 0.5168], ["N", 0.5, 0.5, 0.5168], ["N", 0.6667, 0.8333, 0.5168], ["N", 0.5, 0.0, 0.5168], ["N", 0.6667, 0.3333, 0.5168], ["N", 0.8333, 0.6667, 0.5168], ["N", 0.8333, 0.1667, 0.5168], ["Ga", 0.0, 0.5, 0.4761], ["Ga", 0.1667, 0.8333, 0.4761], ["Ga", 0.0, 0.0, 0.4761], ["Ga", 0.1667, 0.3333, 0.4761], ["Ga", 0.3333, 0.6667, 0.4761], ["Ga", 0.3333, 0.1667, 0.4761], ["Ga", 0.5, 0.5, 0.4761], ["Ga", 0.6667, 0.8333, 0.4761], ["Ga", 0.5, 0.0, 0.4761], ["Ga", 0.6667, 0.3333, 0.4761], ["Ga", 0.8333, 0.6667, 0.4761], ["Ga", 0.8333, 0.1667, 0.4761], ["N", 0.1667, 0.6667, 0.4627], ["N", 0.3333, 1.0, 0.4627], ["N", 0.1667, 0.1667, 0.4627], ["N", 0.3333, 0.5, 0.4627], ["N", 0.5, 0.8333, 0.4627], ["N", 0.5, 0.3333, 0.4627], ["N", 0.6667, 0.6667, 0.4627], ["N", 0.8333, 1.0, 0.4627], ["N", 0.6667, 0.1667, 0.4627], ["N", 0.8333, 0.5, 0.4627], ["N", 0.0, 0.8333, 0.4627], ["N", 1.0, 0.3333, 0.4627], ["Ga", 0.1667, 0.6667, 0.422], ["Ga", 0.3333, 1.0, 0.422], ["Ga", 0.1667, 0.1667, 0.422], ["Ga", 0.3333, 0.5, 0.422], ["Ga", 0.5, 0.8333, 0.422], ["Ga", 0.5, 0.3333, 0.422], ["Ga", 0.6667, 0.6667, 0.422], ["Ga", 0.8333, 1.0, 0.422], ["Ga", 0.6667, 0.1667, 0.422], ["Ga", 0.8333, 0.5, 0.422], ["Ga", 0.0, 0.8333, 0.422], ["Ga", 1.0, 0.3333, 0.422], ["N", 0.0, 0.5, 0.4087], ["N", 0.1667, 0.8333, 0.4087], ["N", 0.0, 0.0, 0.4087], ["N", 0.1667, 0.3333, 0.4087], ["N", 0.3333, 0.6667, 0.4087], ["N", 0.3333, 0.1667, 0.4087], ["N", 0.5, 0.5, 0.4087], ["N", 0.6667, 0.8333, 0.4087], ["N", 0.5, 0.0, 0.4087], ["N", 0.6667, 0.3333, 0.4087], ["N", 0.8333, 0.6667, 0.4087], ["N", 0.8333, 0.1667, 0.4087], ["Ga", 0.0, 0.5, 0.3679], ["Ga", 0.1667, 0.8333, 0.3679], ["Ga", 0.0, 0.0, 0.3679], ["Ga", 0.1667, 0.3333, 0.3679], ["Ga", 0.3333, 0.6667, 0.3679], ["Ga", 0.3333, 0.1667, 0.3679], ["Ga", 0.5, 0.5, 0.3679], ["Ga", 0.6667, 0.8333, 0.3679], ["Ga", 0.5, 0.0, 0.3679], ["Ga", 0.6667, 0.3333, 0.3679], ["Ga", 0.8333, 0.6667, 0.3679], ["Ga", 0.8333, 0.1667, 0.3679], ["N", 0.1667, 0.6667, 0.3546], ["N", 0.3333, 1.0, 0.3546], ["N", 0.1667, 0.1667, 0.3546], ["N", 0.3333, 0.5, 0.3546], ["N", 0.5, 0.8333, 0.3546], ["N", 0.5, 0.3333, 0.3546], ["N", 0.6667, 0.6667, 0.3546], ["N", 0.8333, 1.0, 0.3546], ["N", 0.6667, 0.1667, 0.3546], ["N", 0.8333, 0.5, 0.3546], ["N", 0.0, 0.8333, 0.3546], ["N", 1.0, 0.3333, 0.3546], ["H", 0.3333, 1.0, 0.3333], ["H", 0.1667, 0.1667, 0.3333], ["H", 0.3333, 0.5, 0.3333], ["H", 0.5, 0.8333, 0.3333], ["H", 0.6667, 0.6667, 0.3333], ["H", 0.6667, 0.1667, 0.3333], ["H", 0.8333, 0.5, 0.3333], ["H", 0.0, 0.8333, 0.3333], ["H", 1.0, 0.3333, 0.3333], ["Ga", 0.9933, 0.4891, 0.9942], ["Ga", 0.1651, 0.8319, 0.9984], ["Ga", 0.9962, 0.9983, 0.999], ["Ga", 0.1754, 0.3423, 0.9974], ["Ga", 0.3357, 0.6724, 0.0027], ["Ga", 0.3266, 0.1822, 0.9997], ["Ga", 0.5096, 0.5071, 0.0014], ["Ga", 0.6674, 0.839, 0.0014], ["Ga", 0.4982, 0.0054, 0.9999], ["Ga", 0.6658, 0.3319, 0.0064], ["Ga", 0.8337, 0.6672, 0.0064], ["Ga", 0.837, 0.178, 0.0008], ["N", 0.1615, 0.6641, 0.0117], ["N", 0.3288, 0.0084, 0.0108], ["N", 0.1564, 0.1662, 0.0135], ["N", 0.3404, 0.5058, 0.0132], ["N", 0.5, 0.8399, 0.0146], ["N", 0.5004, 0.3343, 0.0146], ["N", 0.6715, 0.6741, 0.015], ["N", 0.8346, 0.007, 0.0125], ["N", 0.6642, 0.1662, 0.0149], ["N", 0.8334, 0.499, 0.013], ["N", 0.0005, 0.8336, 0.0137], ["N", 0.0089, 0.3405, 0.0139], ["Ga", 0.1647, 0.6655, 0.0529], ["Ga", 0.3326, 0.0013, 0.0529], ["Ga", 0.1647, 0.1671, 0.0538], ["Ga", 0.3327, 0.4996, 0.0539], ["Ga", 0.4998, 0.8342, 0.0546], ["Ga", 0.4986, 0.3327, 0.0552], ["Ga", 0.6661, 0.6676, 0.0554], ["Ga", 0.8344, 0.0017, 0.0537], ["Ga", 0.6665, 0.1647, 0.0552], ["Ga", 0.8356, 0.4996, 0.0549], ["Ga", 0.0021, 0.8354, 0.0546], ["Ga", 0.0024, 0.3353, 0.0536], ["N", 0.0, 0.5, 0.0674], ["N", 0.1667, 0.8333, 0.0674], ["N", 0.0, 0.0, 0.0674], ["N", 0.1667, 0.3333, 0.0674], ["N", 0.3333, 0.6667, 0.0674], ["N", 0.3333, 0.1667, 0.0674], ["N", 0.5, 0.5, 0.0674], ["N", 0.6667, 0.8333, 0.0674], ["N", 0.5, 0.0, 0.0674], ["N", 0.6667, 0.3333, 0.0674], ["N", 0.8333, 0.6667, 0.0674], ["N", 0.8333, 0.1667, 0.0674], ["Ga", 0.0, 0.5, 0.1082], ["Ga", 0.1667, 0.8333, 0.1082], ["Ga", 0.0, 0.0, 0.1082], ["Ga", 0.1667, 0.3333, 0.1082], ["Ga", 0.3333, 0.6667, 0.1082], ["Ga", 0.3333, 0.1667, 0.1082], ["Ga", 0.5, 0.5, 0.1082], ["Ga", 0.6667, 0.8333, 0.1082], ["Ga", 0.5, 0.0, 0.1082], ["Ga", 0.6667, 0.3333, 0.1082], ["Ga", 0.8333, 0.6667, 0.1082], ["Ga", 0.8333, 0.1667, 0.1082], ["N", 0.1667, 0.6667, 0.1215], ["N", 0.3333, 1.0, 0.1215], ["N", 0.1667, 0.1667, 0.1215], ["N", 0.3333, 0.5, 0.1215], ["N", 0.5, 0.8333, 0.1215], ["N", 0.5, 0.3333, 0.1215], ["N", 0.6667, 0.6667, 0.1215], ["N", 0.8333, 1.0, 0.1215], ["N", 0.6667, 0.1667, 0.1215], ["N", 0.8333, 0.5, 0.1215], ["N", 0.0, 0.8333, 0.1215], ["N", 1.0, 0.3333, 0.1215], ["Ga", 0.1667, 0.6667, 0.1622], ["Ga", 0.3333, 1.0, 0.1622], ["Ga", 0.1667, 0.1667, 0.1622], ["Ga", 0.3333, 0.5, 0.1622], ["Ga", 0.5, 0.8333, 0.1622], ["Ga", 0.5, 0.3333, 0.1622], ["Ga", 0.6667, 0.6667, 0.1622], ["Ga", 0.8333, 1.0, 0.1622], ["Ga", 0.6667, 0.1667, 0.1622], ["Ga", 0.8333, 0.5, 0.1622], ["Ga", 0.0, 0.8333, 0.1622], ["Ga", 1.0, 0.3333, 0.1622], ["N", 0.0, 0.5, 0.1756], ["N", 0.1667, 0.8333, 0.1756], ["N", 0.0, 0.0, 0.1756], ["N", 0.1667, 0.3333, 0.1756], ["N", 0.3333, 0.6667, 0.1756], ["N", 0.3333, 0.1667, 0.1756], ["N", 0.5, 0.5, 0.1756], ["N", 0.6667, 0.8333, 0.1756], ["N", 0.5, 0.0, 0.1756], ["N", 0.6667, 0.3333, 0.1756], ["N", 0.8333, 0.6667, 0.1756], ["N", 0.8333, 0.1667, 0.1756], ["Ga", 0.0, 0.5, 0.2163], ["Ga", 0.1667, 0.8333, 0.2163], ["Ga", 0.0, 0.0, 0.2163], ["Ga", 0.1667, 0.3333, 0.2163], ["Ga", 0.3333, 0.6667, 0.2163], ["Ga", 0.3333, 0.1667, 0.2163], ["Ga", 0.5, 0.5, 0.2163], ["Ga", 0.6667, 0.8333, 0.2163], ["Ga", 0.5, 0.0, 0.2163], ["Ga", 0.6667, 0.3333, 0.2163], ["Ga", 0.8333, 0.6667, 0.2163], ["Ga", 0.8333, 0.1667, 0.2163], ["N", 0.1667, 0.6667, 0.2296], ["N", 0.3333, 1.0, 0.2296], ["N", 0.1667, 0.1667, 0.2296], ["N", 0.3333, 0.5, 0.2296], ["N", 0.5, 0.8333, 0.2296], ["N", 0.5, 0.3333, 0.2296], ["N", 0.6667, 0.6667, 0.2296], ["N", 0.8333, 1.0, 0.2296], ["N", 0.6667, 0.1667, 0.2296], ["N", 0.8333, 0.5, 0.2296], ["N", 0.0, 0.8333, 0.2296], ["N", 1.0, 0.3333, 0.2296], ["H", 0.3333, 1.0, 0.2509], ["H", 0.1667, 0.1667, 0.2509], ["H", 0.3333, 0.5, 0.2509], ["H", 0.5, 0.8333, 0.2509], ["H", 0.6667, 0.6667, 0.2509], ["H", 0.6667, 0.1667, 0.2509], ["H", 0.8333, 0.5, 0.2509], ["H", 0.0, 0.8333, 0.2509], ["H", 1.0, 0.3333, 0.2509], ["Si", 0.4256, 0.4095, 0.9478], ["Si", 0.8923, 0.246, 0.7769], ["O", 0.4719, 0.6345, 0.7077], ["O", 0.697, 0.4753, 0.699], ["O", 0.9987, 0.9643, 0.9618], ["O", 0.8092, 0.317, 0.6926], ["O", 0.9027, 0.4741, 0.8458], ["O", 0.3046, 0.4443, 0.6671], ["O", 0.6038, 0.8795, 0.9052], ["O", 0.2935, 0.4663, 0.8218], ["Si", 0.8685, 0.4587, 0.8119], ["Si", 0.8526, 0.4489, 0.8778], ["O", 0.7036, 0.3746, 0.8042], ["Zr", 0.9438, 0.287, 0.9323], ["O", 0.5528, 0.6494, 0.7566], ["O", 0.3097, 0.7426, 0.7174], ["Zr", 0.5293, 0.8605, 0.9431], ["O", 0.5653, 0.5073, 0.9653], ["O", 0.4887, 0.2908, 0.6665], ["O", 0.7095, 0.2974, 0.8772], ["O", 0.2215, 0.2241, 0.7998], ["Si", 0.4006, 0.0191, 0.87], ["O", 0.2384, 0.0743, 0.9361], ["O", 0.2409, 0.1859, 0.8873], ["O", 0.9313, 0.1437, 0.794], ["O", 0.3801, 0.1809, 0.6194], ["O", 0.4653, 0.4189, 0.7891], ["Zr", 0.5988, 0.2754, 0.6981], ["O", 0.9442, 0.6223, 0.8021], ["O", 0.0338, 0.8288, 0.9158], ["O", 0.8492, 0.2739, 0.969], ["Si", 0.8806, 0.7633, 0.676], ["O", 0.1306, 0.7859, 0.6216], ["O", 0.4168, 0.0289, 0.7887], ["O", 0.4964, 0.6652, 0.8489], ["O", 0.3692, 0.9281, 0.6758], ["O", 0.1153, 0.1874, 0.6577], ["Si", 0.7043, 0.1653, 0.8609], ["O", 0.8696, 0.727, 0.7092], ["O", 0.2725, 0.4691, 0.7691], ["O", 0.0962, 0.2826, 0.9114], ["O", 0.9387, 0.4227, 0.9038], ["Zr", 0.1789, 0.0601, 0.8234], ["O", 0.0254, 0.3593, 0.6675], ["O", 0.8641, 0.9191, 0.8952], ["O", 0.5465, 0.0464, 0.8578], ["O", 0.431, 0.3989, 0.7125], ["Zr", 0.8913, 0.0885, 0.8337], ["O", 0.1444, 0.8276, 0.96], ["O", 0.6204, 0.1369, 0.6642], ["Si", 0.5986, 0.5683, 0.7795], ["O", 0.225, 0.6086, 0.8563], ["O", 0.3256, 0.0663, 0.8473], ["O", 0.9826, 0.7622, 0.7553], ["Si", 0.2234, 0.7535, 0.8525], ["O", 0.7236, 0.1703, 0.7725], ["O", 0.7938, 0.1034, 0.8776], ["O", 0.9478, 0.3927, 0.7942], ["O", 0.7848, 0.1963, 0.8322], ["Zr", 0.5793, 0.2165, 0.7771], ["Si", 0.6542, 0.7311, 0.8362], ["Si", 0.349, 0.4743, 0.6996], ["O", 0.0799, 0.7572, 0.856], ["O", 0.2105, 0.4578, 0.7152], ["Si", 0.9945, 0.0323, 0.6507], ["O", 0.1558, 0.6722, 0.6685], ["O", 0.1357, 0.8277, 0.707], ["O", 0.0042, 0.9214, 0.6713], ["Si", 0.2495, 0.7929, 0.6928], ["O", 0.3525, 0.6871, 0.9636], ["O", 0.3682, 0.5045, 0.9334], ["Zr", 0.6236, 0.5752, 0.7203], ["O", 0.3162, 0.8556, 0.8784], ["O", 0.6616, 0.6656, 0.8063], ["O", 0.4241, 0.1048, 0.8986], ["O", 0.1965, 0.7577, 0.7757], ["O", 0.1677, 0.3884, 0.6203], ["O", 0.6863, 0.5311, 0.7574], ["O", 0.8385, 0.009, 0.6569], ["Si", 0.3481, 0.8598, 0.7913], ["Si", 0.0511, 0.6626, 0.6435], ["O", 0.666, 0.8057, 0.6215], ["O", 0.4392, 0.8017, 0.7763], ["Zr", 0.0015, 0.4018, 0.7125], ["Si", 0.3319, 0.5493, 0.8506], ["Si", 0.9996, 0.7173, 0.7247], ["O", 0.5696, 0.875, 0.6655], ["O", 0.6633, 0.3343, 0.6236], ["Si", 0.0523, 0.7551, 0.7842], ["O", 0.5137, 0.0062, 0.9623], ["O", 0.8122, 0.0842, 0.9297], ["Si", 0.0989, 0.9296, 0.9433], ["O", 0.7484, 0.6927, 0.8564], ["O", 0.9546, 0.2847, 0.7453], ["Zr", 0.0289, 0.6372, 0.9244], ["O", 0.3007, 0.4407, 0.8759], ["O", 0.8712, 0.5908, 0.8925], ["O", 0.723, 0.8977, 0.8334], ["O", 0.1033, 0.902, 0.7991], ["Si", 0.2575, 0.5489, 0.9438], ["O", 0.726, 0.7465, 0.6708], ["O", 0.0051, 0.9873, 0.6198], ["O", 0.0699, 0.2272, 0.8554], ["Si", 0.154, 0.3477, 0.6527], ["Si", 0.3362, 0.1715, 0.9109], ["Zr", 0.3694, 0.6508, 0.7472], ["Si", 0.5064, 0.9754, 0.6562], ["Si", 0.305, 0.3911, 0.794], ["O", 0.5449, 0.222, 0.737], ["Si", 0.7702, 0.9865, 0.9017], ["O", 0.4736, 0.9554, 0.6233], ["O", 0.9763, 0.5095, 0.6263], ["O", 0.4482, 0.3206, 0.9242], ["Zr", 0.8195, 0.3011, 0.6494], ["O", 0.5153, 0.4615, 0.6221], ["O", 0.3102, 0.3023, 0.9712], ["Si", 0.5056, 0.3186, 0.6341], ["O", 0.9904, 0.5672, 0.7238], ["O", 0.8365, 0.1939, 0.6204], ["O", 0.1352, 0.4215, 0.9626], ["O", 0.9139, 0.6614, 0.6571], ["Si", 0.6953, 0.8582, 0.6531], ["O", 0.6549, 0.8271, 0.9641], ["O", 0.9992, 0.9673, 0.8445], ["O", 0.1973, 0.6126, 0.9214], ["Si", 0.1706, 0.2848, 0.882], ["O", 0.3108, 0.8203, 0.8241], ["O", 0.9612, 0.5467, 0.9595], ["Zr", 0.9319, 0.8038, 0.8731]]}, "structure_after_r2scan": {"lattice_angstrom": [[9.567, 5.524, 0.0], [-9.567, 5.524, 0.0], [0.0, 0.0, 48.026]], "sites_fractional": [["Ga", 0.0, 0.4961, 0.587], ["Ga", 0.1643, 0.8297, 0.5855], ["Ga", 0.9998, 0.0006, 0.5831], ["Ga", 0.1658, 0.3343, 0.5849], ["Ga", 0.3361, 0.6653, 0.5789], ["Ga", 0.3352, 0.1656, 0.5833], ["Ga", 0.5031, 0.4937, 0.5859], ["Ga", 0.6683, 0.8329, 0.5845], ["Ga", 0.4952, 0.9966, 0.5866], ["Ga", 0.6642, 0.3295, 0.5846], ["Ga", 0.8339, 0.6667, 0.5785], ["Ga", 0.832, 0.1654, 0.5836], ["N", 0.1658, 0.6614, 0.5717], ["N", 0.3287, 0.9933, 0.5712], ["N", 0.1678, 0.169, 0.5712], ["N", 0.3384, 0.4989, 0.5713], ["N", 0.5015, 0.8334, 0.5708], ["N", 0.503, 0.3322, 0.5692], ["N", 0.6655, 0.6638, 0.5708], ["N", 0.8318, 0.999, 0.5704], ["N", 0.6614, 0.1619, 0.5713], ["N", 0.8348, 0.4982, 0.5717], ["N", 0.0009, 0.8326, 0.5699], ["N", 0.9995, 0.3346, 0.5707], ["Ga", 0.165, 0.6657, 0.5303], ["Ga", 0.3332, 0.9992, 0.5308], ["Ga", 0.1675, 0.1677, 0.5305], ["Ga", 0.3342, 0.4983, 0.5302], ["Ga", 0.5015, 0.8353, 0.53], ["Ga", 0.5007, 0.3333, 0.5299], ["Ga", 0.6648, 0.6659, 0.53], ["Ga", 0.8331, 0.0003, 0.5302], ["Ga", 0.6652, 0.1657, 0.5308], ["Ga", 0.8333, 0.4979, 0.5302], ["Ga", 0.0015, 0.8345, 0.5295], ["Ga", 0.0, 0.3338, 0.5305], ["N", 0.0, 0.5, 0.5168], ["N", 0.1667, 0.8333, 0.5168], ["N", 0.0, 0.0, 0.5168], ["N", 0.1667, 0.3333, 0.5168], ["N", 0.3333, 0.6667, 0.5168], ["N", 0.3333, 0.1667, 0.5168], ["N", 0.5, 0.5, 0.5168], ["N", 0.6667, 0.8333, 0.5168], ["N", 0.5, 0.0, 0.5168], ["N", 0.6667, 0.3333, 0.5168], ["N", 0.8333, 0.6667, 0.5168], ["N", 0.8333, 0.1667, 0.5168], ["Ga", 0.0, 0.5, 0.4761], ["Ga", 0.1667, 0.8333, 0.4761], ["Ga", 0.0, 0.0, 0.4761], ["Ga", 0.1667, 0.3333, 0.4761], ["Ga", 0.3333, 0.6667, 0.4761], ["Ga", 0.3333, 0.1667, 0.4761], ["Ga", 0.5, 0.5, 0.4761], ["Ga", 0.6667, 0.8333, 0.4761], ["Ga", 0.5, 0.0, 0.4761], ["Ga", 0.6667, 0.3333, 0.4761], ["Ga", 0.8333, 0.6667, 0.4761], ["Ga", 0.8333, 0.1667, 0.4761], ["N", 0.1667, 0.6667, 0.4627], ["N", 0.3333, 1.0, 0.4627], ["N", 0.1667, 0.1667, 0.4627], ["N", 0.3333, 0.5, 0.4627], ["N", 0.5, 0.8333, 0.4627], ["N", 0.5, 0.3333, 0.4627], ["N", 0.6667, 0.6667, 0.4627], ["N", 0.8333, 1.0, 0.4627], ["N", 0.6667, 0.1667, 0.4627], ["N", 0.8333, 0.5, 0.4627], ["N", 0.0, 0.8333, 0.4627], ["N", 1.0, 0.3333, 0.4627], ["Ga", 0.1667, 0.6667, 0.422], ["Ga", 0.3333, 1.0, 0.422], ["Ga", 0.1667, 0.1667, 0.422], ["Ga", 0.3333, 0.5, 0.422], ["Ga", 0.5, 0.8333, 0.422], ["Ga", 0.5, 0.3333, 0.422], ["Ga", 0.6667, 0.6667, 0.422], ["Ga", 0.8333, 1.0, 0.422], ["Ga", 0.6667, 0.1667, 0.422], ["Ga", 0.8333, 0.5, 0.422], ["Ga", 0.0, 0.8333, 0.422], ["Ga", 1.0, 0.3333, 0.422], ["N", 0.0, 0.5, 0.4087], ["N", 0.1667, 0.8333, 0.4087], ["N", 0.0, 0.0, 0.4087], ["N", 0.1667, 0.3333, 0.4087], ["N", 0.3333, 0.6667, 0.4087], ["N", 0.3333, 0.1667, 0.4087], ["N", 0.5, 0.5, 0.4087], ["N", 0.6667, 0.8333, 0.4087], ["N", 0.5, 0.0, 0.4087], ["N", 0.6667, 0.3333, 0.4087], ["N", 0.8333, 0.6667, 0.4087], ["N", 0.8333, 0.1667, 0.4087], ["Ga", 0.0, 0.5, 0.3679], ["Ga", 0.1667, 0.8333, 0.3679], ["Ga", 0.0, 0.0, 0.3679], ["Ga", 0.1667, 0.3333, 0.3679], ["Ga", 0.3333, 0.6667, 0.3679], ["Ga", 0.3333, 0.1667, 0.3679], ["Ga", 0.5, 0.5, 0.3679], ["Ga", 0.6667, 0.8333, 0.3679], ["Ga", 0.5, 0.0, 0.3679], ["Ga", 0.6667, 0.3333, 0.3679], ["Ga", 0.8333, 0.6667, 0.3679], ["Ga", 0.8333, 0.1667, 0.3679], ["N", 0.1667, 0.6667, 0.3546], ["N", 0.3333, 1.0, 0.3546], ["N", 0.1667, 0.1667, 0.3546], ["N", 0.3333, 0.5, 0.3546], ["N", 0.5, 0.8333, 0.3546], ["N", 0.5, 0.3333, 0.3546], ["N", 0.6667, 0.6667, 0.3546], ["N", 0.8333, 1.0, 0.3546], ["N", 0.6667, 0.1667, 0.3546], ["N", 0.8333, 0.5, 0.3546], ["N", 0.0, 0.8333, 0.3546], ["N", 1.0, 0.3333, 0.3546], ["H", 0.3333, 1.0, 0.3333], ["H", 0.1667, 0.1667, 0.3333], ["H", 0.3333, 0.5, 0.3333], ["H", 0.5, 0.8333, 0.3333], ["H", 0.6667, 0.6667, 0.3333], ["H", 0.6667, 0.1667, 0.3333], ["H", 0.8333, 0.5, 0.3333], ["H", 0.0, 0.8333, 0.3333], ["H", 1.0, 0.3333, 0.3333], ["Ga", 0.993, 0.4858, 0.9933], ["Ga", 0.1659, 0.8305, 0.9982], ["Ga", 0.9993, 0.9983, 0.9987], ["Ga", 0.1763, 0.3413, 0.9974], ["Ga", 0.3362, 0.6708, 0.0025], ["Ga", 0.3288, 0.1814, 0.9993], ["Ga", 0.5104, 0.5054, 0.0014], ["Ga", 0.6683, 0.8382, 0.001], ["Ga", 0.4991, 0.0036, 0.9996], ["Ga", 0.6675, 0.3305, 0.005], ["Ga", 0.834, 0.6659, 0.0054], ["Ga", 0.8381, 0.1774, 0.0003], ["N", 0.1624, 0.6631, 0.0116], ["N", 0.3301, 0.0073, 0.0109], ["N", 0.1592, 0.1662, 0.0134], ["N", 0.3414, 0.5045, 0.0133], ["N", 0.501, 0.8385, 0.0146], ["N", 0.5027, 0.3334, 0.0145], ["N", 0.6724, 0.6735, 0.0148], ["N", 0.8368, 0.0066, 0.0122], ["N", 0.6652, 0.165, 0.0147], ["N", 0.8344, 0.4982, 0.0127], ["N", 0.001, 0.8324, 0.0135], ["N", 0.0099, 0.3394, 0.0139], ["Ga", 0.1645, 0.6652, 0.0526], ["Ga", 0.3327, 0.0013, 0.0527], ["Ga", 0.165, 0.1672, 0.0536], ["Ga", 0.3328, 0.4995, 0.0538], ["Ga", 0.4999, 0.8341, 0.0544], ["Ga", 0.4991, 0.3325, 0.0549], ["Ga", 0.6665, 0.6678, 0.0551], ["Ga", 0.8347, 0.0019, 0.0533], ["Ga", 0.6663, 0.1648, 0.0549], ["Ga", 0.8356, 0.4995, 0.0545], ["Ga", 0.0019, 0.835, 0.0543], ["Ga", 0.0025, 0.3353, 0.0534], ["N", 0.0, 0.5, 0.0674], ["N", 0.1667, 0.8333, 0.0674], ["N", 0.0, 0.0, 0.0674], ["N", 0.1667, 0.3333, 0.0674], ["N", 0.3333, 0.6667, 0.0674], ["N", 0.3333, 0.1667, 0.0674], ["N", 0.5, 0.5, 0.0674], ["N", 0.6667, 0.8333, 0.0674], ["N", 0.5, 0.0, 0.0674], ["N", 0.6667, 0.3333, 0.0674], ["N", 0.8333, 0.6667, 0.0674], ["N", 0.8333, 0.1667, 0.0674], ["Ga", 0.0, 0.5, 0.1082], ["Ga", 0.1667, 0.8333, 0.1082], ["Ga", 0.0, 0.0, 0.1082], ["Ga", 0.1667, 0.3333, 0.1082], ["Ga", 0.3333, 0.6667, 0.1082], ["Ga", 0.3333, 0.1667, 0.1082], ["Ga", 0.5, 0.5, 0.1082], ["Ga", 0.6667, 0.8333, 0.1082], ["Ga", 0.5, 0.0, 0.1082], ["Ga", 0.6667, 0.3333, 0.1082], ["Ga", 0.8333, 0.6667, 0.1082], ["Ga", 0.8333, 0.1667, 0.1082], ["N", 0.1667, 0.6667, 0.1215], ["N", 0.3333, 1.0, 0.1215], ["N", 0.1667, 0.1667, 0.1215], ["N", 0.3333, 0.5, 0.1215], ["N", 0.5, 0.8333, 0.1215], ["N", 0.5, 0.3333, 0.1215], ["N", 0.6667, 0.6667, 0.1215], ["N", 0.8333, 1.0, 0.1215], ["N", 0.6667, 0.1667, 0.1215], ["N", 0.8333, 0.5, 0.1215], ["N", 0.0, 0.8333, 0.1215], ["N", 1.0, 0.3333, 0.1215], ["Ga", 0.1667, 0.6667, 0.1622], ["Ga", 0.3333, 1.0, 0.1622], ["Ga", 0.1667, 0.1667, 0.1622], ["Ga", 0.3333, 0.5, 0.1622], ["Ga", 0.5, 0.8333, 0.1622], ["Ga", 0.5, 0.3333, 0.1622], ["Ga", 0.6667, 0.6667, 0.1622], ["Ga", 0.8333, 1.0, 0.1622], ["Ga", 0.6667, 0.1667, 0.1622], ["Ga", 0.8333, 0.5, 0.1622], ["Ga", 0.0, 0.8333, 0.1622], ["Ga", 1.0, 0.3333, 0.1622], ["N", 0.0, 0.5, 0.1756], ["N", 0.1667, 0.8333, 0.1756], ["N", 0.0, 0.0, 0.1756], ["N", 0.1667, 0.3333, 0.1756], ["N", 0.3333, 0.6667, 0.1756], ["N", 0.3333, 0.1667, 0.1756], ["N", 0.5, 0.5, 0.1756], ["N", 0.6667, 0.8333, 0.1756], ["N", 0.5, 0.0, 0.1756], ["N", 0.6667, 0.3333, 0.1756], ["N", 0.8333, 0.6667, 0.1756], ["N", 0.8333, 0.1667, 0.1756], ["Ga", 0.0, 0.5, 0.2163], ["Ga", 0.1667, 0.8333, 0.2163], ["Ga", 0.0, 0.0, 0.2163], ["Ga", 0.1667, 0.3333, 0.2163], ["Ga", 0.3333, 0.6667, 0.2163], ["Ga", 0.3333, 0.1667, 0.2163], ["Ga", 0.5, 0.5, 0.2163], ["Ga", 0.6667, 0.8333, 0.2163], ["Ga", 0.5, 0.0, 0.2163], ["Ga", 0.6667, 0.3333, 0.2163], ["Ga", 0.8333, 0.6667, 0.2163], ["Ga", 0.8333, 0.1667, 0.2163], ["N", 0.1667, 0.6667, 0.2296], ["N", 0.3333, 1.0, 0.2296], ["N", 0.1667, 0.1667, 0.2296], ["N", 0.3333, 0.5, 0.2296], ["N", 0.5, 0.8333, 0.2296], ["N", 0.5, 0.3333, 0.2296], ["N", 0.6667, 0.6667, 0.2296], ["N", 0.8333, 1.0, 0.2296], ["N", 0.6667, 0.1667, 0.2296], ["N", 0.8333, 0.5, 0.2296], ["N", 0.0, 0.8333, 0.2296], ["N", 1.0, 0.3333, 0.2296], ["H", 0.3333, 1.0, 0.2509], ["H", 0.1667, 0.1667, 0.2509], ["H", 0.3333, 0.5, 0.2509], ["H", 0.5, 0.8333, 0.2509], ["H", 0.6667, 0.6667, 0.2509], ["H", 0.6667, 0.1667, 0.2509], ["H", 0.8333, 0.5, 0.2509], ["H", 0.0, 0.8333, 0.2509], ["H", 1.0, 0.3333, 0.2509], ["Si", 0.4315, 0.41, 0.9478], ["Si", 0.8847, 0.2415, 0.777], ["O", 0.4669, 0.6277, 0.7073], ["O", 0.6862, 0.4644, 0.6996], ["O", 0.0101, 0.9705, 0.9615], ["O", 0.804, 0.3133, 0.6919], ["O", 0.9026, 0.4779, 0.8452], ["O", 0.2977, 0.434, 0.6677], ["O", 0.6075, 0.8801, 0.9051], ["O", 0.281, 0.4646, 0.8223], ["Si", 0.8629, 0.4552, 0.8115], ["Si", 0.8552, 0.4542, 0.8772], ["O", 0.6966, 0.3695, 0.8048], ["Zr", 0.9452, 0.2934, 0.9318], ["O", 0.5482, 0.648, 0.7568], ["O", 0.3062, 0.7402, 0.7165], ["Zr", 0.5302, 0.8583, 0.9426], ["O", 0.5703, 0.5078, 0.9656], ["O", 0.4845, 0.2859, 0.6667], ["O", 0.7139, 0.3013, 0.8775], ["O", 0.2155, 0.2248, 0.7993], ["Si", 0.4062, 0.0275, 0.8683], ["O", 0.2527, 0.0736, 0.9364], ["O", 0.2408, 0.1876, 0.8893], ["O", 0.9303, 0.1441, 0.794], ["O", 0.3762, 0.1795, 0.6194], ["O", 0.459, 0.4243, 0.791], ["Zr", 0.5921, 0.265, 0.6982], ["O", 0.9348, 0.6177, 0.8013], ["O", 0.0416, 0.834, 0.9152], ["O", 0.85, 0.2776, 0.9692], ["Si", 0.8703, 0.754, 0.6751], ["O", 0.122, 0.7819, 0.6214], ["O", 0.4006, 0.0271, 0.7883], ["O", 0.4971, 0.6646, 0.8478], ["O", 0.3623, 0.9247, 0.6752], ["O", 0.1065, 0.178, 0.6573], ["Si", 0.7092, 0.1721, 0.86], ["O", 0.8604, 0.7172, 0.7082], ["O", 0.2672, 0.472, 0.7694], ["O", 0.1008, 0.2917, 0.9122], ["O", 0.9467, 0.4306, 0.9025], ["Zr", 0.1816, 0.0577, 0.8207], ["O", 0.0204, 0.3526, 0.6675], ["O", 0.87, 0.9261, 0.8948], ["O", 0.5508, 0.0581, 0.8548], ["O", 0.4195, 0.3901, 0.7141], ["Zr", 0.8964, 0.0921, 0.8339], ["O", 0.1468, 0.8262, 0.9599], ["O", 0.6155, 0.1299, 0.6637], ["Si", 0.5936, 0.5678, 0.78], ["O", 0.2301, 0.6143, 0.8574], ["O", 0.3251, 0.0725, 0.8468], ["O", 0.9714, 0.7537, 0.7541], ["Si", 0.227, 0.7574, 0.8525], ["O", 0.7147, 0.1627, 0.7737], ["O", 0.7905, 0.1024, 0.8768], ["O", 0.9418, 0.3917, 0.7929], ["O", 0.7965, 0.2076, 0.8321], ["Zr", 0.5725, 0.2125, 0.7774], ["Si", 0.657, 0.7338, 0.8359], ["Si", 0.3416, 0.4672, 0.7002], ["O", 0.0833, 0.7591, 0.8572], ["O", 0.2042, 0.4547, 0.7155], ["Si", 0.9844, 0.0233, 0.6505], ["O", 0.1503, 0.6684, 0.668], ["O", 0.1294, 0.8234, 0.7066], ["O", 0.9945, 0.9121, 0.6708], ["Si", 0.2434, 0.7892, 0.6923], ["O", 0.3562, 0.6844, 0.9638], ["O", 0.3711, 0.5027, 0.9336], ["Zr", 0.6136, 0.5643, 0.721], ["O", 0.3259, 0.8646, 0.8771], ["O", 0.6656, 0.6698, 0.8059], ["O", 0.4335, 0.113, 0.8971], ["O", 0.1878, 0.7531, 0.7749], ["O", 0.1653, 0.3832, 0.6205], ["O", 0.6744, 0.5206, 0.7581], ["O", 0.8287, 0.0007, 0.6568], ["Si", 0.3388, 0.8577, 0.7903], ["Si", 0.045, 0.6576, 0.6432], ["O", 0.6552, 0.8003, 0.6209], ["O", 0.4344, 0.8051, 0.7753], ["Zr", 0.9956, 0.3952, 0.7125], ["Si", 0.3323, 0.5505, 0.8507], ["Si", 0.9918, 0.7108, 0.7237], ["O", 0.5592, 0.8657, 0.6651], ["O", 0.6601, 0.33, 0.6237], ["Si", 0.0422, 0.7485, 0.783], ["O", 0.5151, 0.0036, 0.9621], ["O", 0.8166, 0.0908, 0.9291], ["Si", 0.1077, 0.9323, 0.9429], ["O", 0.7514, 0.6964, 0.8563], ["O", 0.9431, 0.2759, 0.745], ["Zr", 0.0328, 0.6403, 0.9233], ["O", 0.3054, 0.4424, 0.876], ["O", 0.8711, 0.594, 0.8926], ["O", 0.7272, 0.901, 0.8336], ["O", 0.091, 0.8955, 0.7976], ["Si", 0.2597, 0.5468, 0.9437], ["O", 0.7167, 0.7366, 0.6692], ["O", 0.992, 0.9766, 0.6195], ["O", 0.0686, 0.2291, 0.857], ["Si", 0.1481, 0.3396, 0.6529], ["Si", 0.3441, 0.1745, 0.9109], ["Zr", 0.3663, 0.6508, 0.747], ["Si", 0.4995, 0.969, 0.6558], ["Si", 0.2979, 0.3933, 0.7945], ["O", 0.5394, 0.2159, 0.7373], ["Si", 0.7732, 0.9907, 0.9013], ["O", 0.4672, 0.9504, 0.6228], ["O", 0.974, 0.505, 0.626], ["O", 0.4576, 0.3226, 0.9245], ["Zr", 0.8147, 0.2961, 0.6494], ["O", 0.5147, 0.4595, 0.6223], ["O", 0.3157, 0.3022, 0.971], ["Si", 0.5028, 0.3154, 0.6344], ["O", 0.9856, 0.562, 0.7229], ["O", 0.8357, 0.1902, 0.6205], ["O", 0.1376, 0.4221, 0.9631], ["O", 0.9053, 0.6525, 0.6564], ["Si", 0.6856, 0.85, 0.6527], ["O", 0.6584, 0.8297, 0.9637], ["O", 0.0076, 0.9725, 0.8438], ["O", 0.2005, 0.6125, 0.9217], ["Si", 0.1737, 0.2881, 0.8828], ["O", 0.3046, 0.8193, 0.8231], ["O", 0.9651, 0.5468, 0.9584], ["Zr", 0.9356, 0.8101, 0.8725]]}, "definitions": "The barrier for holes is the channel's valence edge less the insulator's, and that for electrons is the insulator's conduction edge less the channel's. By our own rule, the glass's valence edge passes over one filled level for every 20 anions, which in oxides usually puts it 0.2 to 0.7 eV under the highest, and with nitrogen can put it further. Its conduction edge passes over up to as many empty levels that are spread over fewer than ten atoms.", "run_times": ["r²SCAN and HSE06 on the channel's crystal (4 atoms): 11 s on 16 vCPUs (Intel Xeon).", "melt, quench and vibrations of the glass with PET-MAD, 6 runs (111 atoms): 1,100 to 2,789 s each on 4 vCPUs (AMD EPYC, Intel Xeon).", "r²SCAN relaxation of the glass in the DFT code, 6 runs (111 atoms): 137 to 367 s each on 16 vCPUs (AMD EPYC, Intel Xeon).", "levels of the glass in the DFT code, once with HSE06 and twice with dielectric-dependent PBE0, 6 runs (111 atoms): 236 to 490 s each on 16 vCPUs (AMD EPYC, Intel Xeon).", "melt and quench of the insulator on the channel with PET-MAD, 10 runs (297 atoms): 1,369 to 2,384 s each on 16 vCPUs (AMD EPYC, Intel Xeon).", "r²SCAN relaxation of the stack in the DFT code, 10 runs (387 atoms): 359 to 660 s each on 16 vCPUs (AMD EPYC, Intel Xeon)."]}